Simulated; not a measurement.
{"formula": "YbTaH7", "space_group": "P2_1/m", "property": "electric field gradients and quadrupole couplings", "method": {"name": "r²SCAN", "program": "dft", "known_error": "In our tests on 74 crystals, 83 quadrupole couplings of various elements lay typically 10% from the measured ones, and within 25% four times in five, though small ones can be far off."}, "notes": ["The gradients are for atoms at rest. Vzz is the tensor's principal value of largest size. A coupling is the size of eQVzz/h, for the isotope's tabulated quadrupole moment Q (Stone, IAEA, INDC(NDS)-0833, 2021). A site's number counts its element's sites in the structure's order.", "Spin–orbit coupling is left out, which can move the gradients at and beside Yb and Ta. In our tests it moved some heavy elements' by next to nothing, and Bi's in Bi₂Se₃ by over half.", "Our tests had no ²H.", "The remaining notes are on the crystal's structure and ground state.", "r²SCAN binds trivalent Yb too weakly, by about 0.6 eV for each Yb atom beyond its usual error, and divalent YbCl₂ by 0.4, in our tests against measurement."], "caution": "Some of these results are doubtful; see the notes after them.", "values": {"sites": {"Yb": {"Vzz_1e21_V_per_m2": null}, "Ta": {"Vzz_1e21_V_per_m2": -26.6, "asymmetry": 0.06, "isotope": "181Ta", "quadrupole_coupling_size_MHz": 2039, "highest_NQR_line_MHz": 437}, "H1": {"Vzz_1e21_V_per_m2": 0.85, "asymmetry": 0.19, "Vzz_axis": "towards a neighbouring Ta", "isotope": "2H", "quadrupole_coupling_size_MHz": 0.058, "highest_NQR_line_MHz": 0.047}, "H2": {"Vzz_1e21_V_per_m2": 0.79, "asymmetry": 0.4, "Vzz_axis": "along c", "isotope": "2H", "quadrupole_coupling_size_MHz": 0.054, "highest_NQR_line_MHz": 0.046}, "H3": {"Vzz_1e21_V_per_m2": 0.65, "asymmetry": 0.35, "Vzz_axis": "towards a neighbouring Ta", "isotope": "2H", "quadrupole_coupling_size_MHz": 0.045, "highest_NQR_line_MHz": 0.038}, "H4": {"Vzz_1e21_V_per_m2": 0.78, "asymmetry": 0.78, "Vzz_axis": "towards a neighbouring Ta", "isotope": "2H", "quadrupole_coupling_size_MHz": 0.054, "highest_NQR_line_MHz": 0.051}, "H5": {"Vzz_1e21_V_per_m2": 0.76, "asymmetry": 0.85, "Vzz_axis": "at 24° to its shortest bond (to Ta)", "isotope": "2H", "quadrupole_coupling_size_MHz": 0.052, "highest_NQR_line_MHz": 0.05}}}, "structure": {"cell": {"a": 5.292, "b": 5.397, "c": 6.07, "beta": 111.01}, "sites": [["Yb", "2e", 0.0966, 0.25, 0.3006], ["Ta", "2e", 0.3691, 0.25, 0.8834], ["H", "2e", 0.0385, 0.25, 0.9059], ["H", "2e", 0.4631, 0.25, 0.2034], ["H", "2e", 0.5018, 0.25, 0.636], ["H", "4f", 0.1492, 0.0608, 0.6429], ["H", "4f", 0.299, 0.5537, 0.9929]], "relaxed_in": "r²SCAN", "starting_structure": "a guess, made by putting other elements into another crystal's structure, and relaxing or resizing it with learned potentials"}, "ground_state": {"method": "r²SCAN", "program": "dft", "energy_above_hull_meV_per_atom": 0, "magnetic_order": "none"}, "notes_on_the_results": {"notes": ["In 10²¹ V/m², Vzz comes out as −14.7 (asymmetry 0.94) at Yb. That isn't given as a value, since the f shell may be partly filled, and this calculation can't be relied on for which of its orbitals are filled.", "At Ta, a coarser mesh of k-points may change the gradient by up to a quarter, or by 0.04 × 10²¹ V/m² where it is small.", "Where the asymmetry is near 1, Vzz's sign and axis say little.", "The remaining notes are on the crystal's structure and ground state.", "r²SCAN puts ytterbium's filled 4f states too high, which often closes a gap. In that functional the crystal's electrons nearly fill whole bands, so the real one may well be a semiconductor.", "Spin–orbit coupling takes the ground state's density of states at the Fermi level from 0.18 to 0.53 per eV per atom. So large a change may come from a sharp peak, and is then unreliable."]}, "run_times": {"this_property": ["r²SCAN single point with electric field gradients, 2 runs (18 atoms): 18 s (576 k-points) and 42 s (1,080 k-points) on 16 vCPUs (Intel Xeon)."]}}